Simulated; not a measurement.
{"property": "capture of carriers at a defect's level", "host": "wurtzite ZnO", "formula": "ZnO", "space_group": "P6_3mc", "defect": "an interstitial O", "symbol": "O_i", "level": "(+1/0)", "series": ["Capture at the levels of O_i in wurtzite ZnO", "Capture at the (+1/0) level of O_i in wurtzite ZnO, alone and with a neighbouring defect", "Capture at the (+1/0) level of interstitials in wurtzite ZnO", "Capture at the (+1/0) level of interstitial O, in several hosts"], "method": "Every value is calculated by DFT, and not measured, in our plane-wave PAW DFT code. Each is under its method's name: the screened hybrid HSE06; DD-r²SCAN, which is r²SCAN with a share of 1/ε∞ = 0.229 of unscreened exact exchange; the middle-range hybrid HISS; or plain r²SCAN, whose gap is too narrow. The cell has 140 sites, on r²SCAN's lattice, with one mean-value k-point and smooth cutoffs centred on 510 eV (HSE06 and HISS) and 540 eV (DD-r²SCAN and r²SCAN). Each charge's start came from a search of many sites, shapes and spins in r²SCAN and HSE06. HSE06 relaxed those starts. To find two states that a downhill path joins, one charge's structure is then given the other charge and relaxed. Each method relaxed both states at those spins, and followed each along the line through the minima, with closed shells kept unpolarised. Lower electronic states were searched for at both minima's structures, and not at the other points. The points take a looser SCF tolerance than the default, which moved a test's energy by under 0.2 meV. Where the carrier leaves its orbital on the defect, the difference of the two curves is extended as a straight line. Levels have Kumagai and Oba's correction (Phys. Rev. B 89, 195205), and count from that method's own band edges. The ions beyond the cell are added, as a second vibration that a point charge displaces, to the relaxation energies, Huang–Rhys factors, light, barriers and cross-sections. Cross-sections follow Alkauskas, Yan and Van de Walle (Phys. Rev. B 90, 075202), on each method's anharmonic curves. All take HSE06's electron–phonon coupling with the bands within 26 meV of the edge, uncorrected for the cell's charge, and a point charge's Sommerfeld factor at HSE06's harmonic mean mass. That analysis is by our own code. There is no spin–orbit coupling, dispersion term, vibrational entropy or narrowing of the gap by vibrations.", "lab_check": {"result": "This kind missed most of the marks that were set before it was compared with measurements. Only its levels passed. The figures are HSE06's, mostly for Si, Ge and GaN, and no gate oxide or silicon nitride was checked.", "levels": "Passed in HSE06 and DD-r²SCAN, and missed in the other two. 55 of 57 were found, and missed by 0.13 eV on average (10% of the gap), and by up to 0.67. DD-r²SCAN's missed by 0.13, HISS's by 0.18 and r²SCAN's by 0.28. Differences within a host missed by 0.14 eV, which is 90% of their mean size, though those over 0.2 eV had the right sign in 93% of pairs. The only three in oxides (Ga₂O₃ and ZnO) were all about 0.4 eV too shallow (34 to 71% of their depth). HSE06's gaps of GaN and AlN are 8% too narrow, and the other hybrids' 5 to 16% too wide. Oxides' gaps may be further off.", "relaxation_energies": "Missed. 20 were too large by 0.17 eV on average (53% of the measured mean), as an offset and not a factor, and the other hybrids' were larger still. In GaN about 0.07 eV of that comes from how the measured ones are defined. Changes within a host were good to 28%, and those over 0.1 eV had the right sign in 96% of pairs. Ten phonon energies were 37% too low, largely as they leave out the ions beyond the cell.", "light": "Missed. All 16 energies were too low, by 0.45 eV on average (17%; DD-r²SCAN's missed by 12% and HISS's by 11%) and by up to 1.3 in ZnO, though changes over 0.2 eV within a host all had the right sign. Ten widths in GaN were within 11% on average, but their order was unreliable.", "cross_sections": "Missed badly. 30 of 44 got a value. The 16 that release under three times their relaxation energy were off by a median factor of 10, and by up to 10⁵. The other 14 were off by a median factor of about 6,000, and by up to 10¹⁰ or more, nearly all too low, as were all 7 at attractive centres.", "barriers": "Missed. The cross-sections' own had a value for only 11, which missed by 0.02 eV on average, or as much as their size. Of the 16 classical barriers on the curves, 8 were under 0.1 eV, and the rest were 0.12 to 2.3 eV. So a high barrier or a small cross-section here doesn't show that the real capture is slow."}, "known_error": "A random sample, of 69 levels of 25 defects, was repeated in HSE06 in a cell about twice as large, at one k-point. In gaps over 2 eV the levels moved by 0.3% of the gap on average, the relaxation energies by 1.5% of their mean and the barriers by 5% of theirs. In narrower gaps those were 1.3%, 7% and 27%, the last mostly in a few cases. Cross-sections typically moved under twofold, but at worst by over 10⁵ (in Ge). By the later, fuller set of those repeats, about one in nine distances between the minima, and one in seven Huang–Rhys factors, moved by 10% or more. Searching 26 crossings in all coordinates changed their barriers by about 20% of their mean, and lowered 5 by over 0.1 eV. In a small cell, VASP's HSE06 repeated 172 sums of the two relaxation energies to 0.3% of their mean in the wider gaps, and to 0.5% in the narrower. In one more it ended in another electronic state, and was 55% higher. A barrier that rests on an extended curve is rough. Searching 47 defects again, with three times the random moves, found a state that was over 0.1 eV lower at 5 of their 154 stable charges (3%), all in oxides.", "definitions": "Q is the mass-weighted distance along the straight line from the higher charge's minimum (x = 0) to the lower's (x = 1). A charge's relaxation energy is its energy at the other's structure above its own minimum. Its phonon energy is from the cell's curvature along Q about that minimum, and its Huang–Rhys factor counts the phonons in its relaxation. A barrier on the curves is the least classical energy at which the two states meet, with the carrier at its band's edge. Tunnelling or a crossing off the line can make a real activation energy far lower, and a repulsive centre's field adds to it. Marcus's is (released − λ)²/4λ, for the mean relaxation energy λ, where the two are within twofold. A capture is inverted if it releases more than the final charge's relaxation energy. Light's energies are vertical ones, between the level and that band's edge. They're given where they lie in the gap and both charges keep the carrier on the defect, and don't show that it glows. A width is at half height, for a Gaussian. It takes one vibration along the line for all those in the cell, and so is narrower than they would give wherever soft and stiff ones both take part. A cross-section is for direct capture by many phonons alone, into one final structure, and is the coefficient over √(3kT/m), with the density-of-states mass. It leaves out capture through excited or hydrogen-like states, other vibrations, Auger capture and light, so a real one can be far larger. The carrier is taken to be in its band, though many oxides trap holes by themselves. A host's atom between the sites, with an empty site beside it, has sometimes just swung aside by about 1 Å, with its bonds whole. A small v is a vacancy.", "notes_with_values_in_HSE06_unless_they_name_another_method": ["Some of these results are doubtful; see the notes after them."], "band_gap_eV": {"HSE06": 2.54, "DD-r²SCAN": 3.35, "HISS": 3.46, "r²SCAN": 1.26}, "level_above_valence_band_eV": {"HSE06": 0.66, "DD-r²SCAN": 1.04, "HISS": 1.04, "r²SCAN": -0.14}, "distance_between_the_minima_u½Å": {"HSE06": 2.92, "DD-r²SCAN": 2.93, "HISS": 2.9, "r²SCAN": 2.29}, "longest_move_of_an_atom_Å": {"HSE06": 0.21, "DD-r²SCAN": 0.22, "HISS": 0.19, "r²SCAN": 0.21}, "part_of_each_relaxation_energy_from_ions_beyond_the_cell_eV": 0.21, "states": [{"charge": 1, "net_spin_μB": 1, "structure_in_HSE06": "One O lies 0.68 Å from a 4-fold site of O, with 1 O at 1.31 Å and 2 Zn at 2.07 to 2.10 Å. Of the host's other atoms, these have drawn apart: Zn–O from 1.97 to 2.83 Å and O–Zn from 1.98 to 2.85 Å.", "relaxation_is_a_rough_one_from_an_extended_curve_in": "HSE06 and r²SCAN", "relaxation_energy_eV": {"HSE06": 1.02, "DD-r²SCAN": 1.05, "HISS": 1.21, "r²SCAN": 0.58}, "phonon_energy_meV": {"HSE06": 29, "DD-r²SCAN": 30, "HISS": 32, "r²SCAN": 18}, "Huang_Rhys_factor": {"HSE06": 31.0, "DD-r²SCAN": 31.0, "HISS": 34.0, "r²SCAN": 23.0}}, {"charge": 0, "net_spin_μB": 0, "structure_in_HSE06": "One O lies 0.73 Å from a 4-fold site of O, with 1 O at 1.43 Å and 2 Zn at 1.94 Å. Of the host's other atoms, these have drawn apart: Zn–O from 1.97 to 2.74 Å and Zn–O from 1.97 to 2.73 Å.", "relaxation_energy_eV": {"HSE06": 1.31, "DD-r²SCAN": 1.38, "HISS": 1.47, "r²SCAN": 0.79}, "phonon_energy_meV": {"HSE06": 34, "DD-r²SCAN": 35, "HISS": 37, "r²SCAN": 31}, "Huang_Rhys_factor": {"HSE06": 36.0, "DD-r²SCAN": 37.0, "HISS": 37.0, "r²SCAN": 22.0}}], "electron_capture": {"reaction": "O_i(+1) + e⁻ → O_i(0)", "centre": "attractive", "energy_released_eV": {"HSE06": 1.89, "DD-r²SCAN": 2.31, "HISS": 2.42, "r²SCAN": 1.4}, "barrier_rests_on_an_extended_curve_in": "r²SCAN", "barrier_on_the_curves_eV": {"HSE06": 0.05, "r²SCAN": 0.08}, "Marcus's_barrier_eV": {"HSE06": 0.11, "DD-r²SCAN": 0.25, "HISS": 0.22, "r²SCAN": 0.19}, "emitted_light_eV": {"HSE06": 0.58, "DD-r²SCAN": 0.93, "HISS": 0.96, "r²SCAN": 0.61}, "its_width_at_0_K_eV": {"DD-r²SCAN": 0.55, "HISS": 0.58, "r²SCAN": 0.48}, "doubts_on_the_cross_section": "The coupling along the line is very weak, as it is where symmetry forbids it, so other vibrations, or a band just past the edge, may carry the capture. An attractive centre often captures much faster through its hydrogen-like states.", "direct_multiphonon_cross_section_at_300_K_cm²": {"HSE06": 3.4e-18, "DD-r²SCAN": 5.8e-19, "HISS": 5.1e-19, "r²SCAN": 3.3e-18}, "its_range_among_the_hybrids_in_decades": 0.8, "in_HSE06": {"coupling_eV_per_u½Å": 0.0024, "coupling_taken_at": "O_i(+1)", "Sommerfeld_factor_at_300_K": 8.9, "coefficient_at_300_K_cm³_per_s": 8e-11, "cross_section_cm²": {"150 K": 3.2e-18, "450 K": 3.4e-18}, "its_activation_energy_near_300_K_eV": 0.0}}, "hole_capture": {"reaction": "O_i(0) + h⁺ → O_i(+1)", "centre": "neutral", "energy_released_eV": {"HSE06": 0.66, "DD-r²SCAN": 1.04, "HISS": 1.04, "r²SCAN": -0.14}, "barrier_rests_on_an_extended_curve_in": "HSE06 and r²SCAN", "barrier_on_the_curves_eV": {"HSE06": 0.04, "DD-r²SCAN": 0.0, "HISS": 0.01}, "Marcus's_barrier_eV": {"HSE06": 0.06, "DD-r²SCAN": 0.01, "HISS": 0.02, "r²SCAN": 0.25}, "absorbed_light_that_frees_the_carrier_eV": {"HSE06": 1.96, "DD-r²SCAN": 2.42, "HISS": 2.51, "r²SCAN": 0.65}, "direct_multiphonon_cross_section_at_300_K_cm²": {"HSE06": 2.3e-16, "DD-r²SCAN": 1.2e-15, "HISS": 7.3e-16, "r²SCAN": 4.9e-20}, "its_range_among_the_hybrids_in_decades": 0.7, "in_HSE06": {"coupling_eV_per_u½Å": 0.0064, "coupling_taken_at": "O_i(+1)", "Sommerfeld_factor_at_300_K": 1.0, "coefficient_at_300_K_cm³_per_s": 2.1e-09, "cross_section_cm²": {"150 K": 2.4e-16, "450 K": 2.2e-16}, "its_activation_energy_near_300_K_eV": 0.0}}, "agreement_between_methods": {"the_level_lies": {"in the gap's lower half": "HSE06, DD-r²SCAN and HISS", "outside the gap": "r²SCAN"}, "the_lower_barrier_on_the_curves_is": {"neither, within 0.05 eV or both too high": "HSE06", "the hole's": "DD-r²SCAN and HISS", "the electron's": "r²SCAN"}, "the_electron's_capture_is": {"inverted": "HSE06, DD-r²SCAN, HISS and r²SCAN"}, "the_hole's_capture_is": {"not inverted": "HSE06, DD-r²SCAN, HISS and r²SCAN"}, "range_of_λ_among_the_hybrids_as_percent_of_its_mean": 14}, "atoms_in_HSE06": {"orbital_that_takes_the_carrier": "By Löwdin's projections at x = 0.5 and one k-point, which can make like atoms differ, it has 38% on O1 (mostly p) and 38% on O2 (mostly p), and 2% on the half of the atoms that is furthest from the defect.", "bonds_and_near_distances_that_change_most_Å_from_+1_to_0": ["O1–Zn2 2.102 → 1.931", "Zn1–O1 2.069 → 1.929", "Zn4–O2 2.070 → 1.935", "O2–Zn3 2.068 → 1.935", "O2–O1 1.306 → 1.431", "Zn5–O3 1.978 → 2.029"], "columns": "atom | place at x = 0, in Å from the defect's middle | move to x = 1, in Å | moments at x = 0 and 1, in μB | Bader charges likewise", "nearest_atoms": ["O1 | 0.00 0.00 0.00 | -0.09 -0.04 0.00 | 0.42 0.00 | -0.42 -0.72", "O2 | -0.08 1.07 0.74 | -0.01 -0.04 0.20 | 0.43 0.00 | -0.43 -0.73", "Zn1 | -0.13 -1.73 1.13 | 0.04 0.09 -0.05 | 0.02 0.00 | 1.31 1.32", "Zn2 | -0.06 0.49 -2.04 | -0.04 0.01 0.18 | 0.02 0.00 | 1.32 1.32", "Zn3 | 1.84 1.72 1.16 | -0.11 -0.09 0.00 | 0.01 0.00 | 1.31 1.32", "Zn4 | -2.01 1.65 1.21 | 0.09 -0.02 -0.05 | 0.01 0.00 | 1.31 1.32", "Zn5 | -0.10 0.55 3.62 | 0.00 0.01 -0.09 | 0.00 0.00 | 1.32 1.33", "O3 | -0.09 0.54 5.59 | 0.00 0.00 -0.04 | 0.00 0.00 | -1.30 -1.30"]}, "curves_in_HSE06": {"columns": "x | Q in u½Å | the cell's energy in eV above its own minimum, of O_i(+1) | of O_i(0). Brackets mark a point that the curve leaves out, as one charge's electrons are changing their state there or before it, and a dash one that wasn't obtained.", "points": ["-1.84 | -5.37 | 2.554 | –", "-1.31 | -3.82 | 1.376 | (4.531)", "-0.84 | -2.45 | 0.590 | (3.313)", "-0.41 | -1.19 | 0.141 | 2.101", "0.00 | 0.00 | 0.000 | 1.098", "0.25 | 0.73 | 0.054 | 0.629", "0.50 | 1.46 | 0.210 | 0.283", "0.75 | 2.19 | 0.457 | 0.072", "1.00 | 2.92 | (0.739) | 0.000", "1.35 | 3.94 | (0.993) | 0.144", "1.71 | 5.00 | – | 0.603", "2.08 | 6.07 | – | 1.400", "2.47 | 7.21 | – | 2.596"]}, "host_crystal": {"primitive_cell_Å": ["3.2354 0.0000 0.0000", "-1.6177 2.8020 0.0000", "0.0000 0.0000 5.2115"], "supercell_matrix": [[2, 4, -1], [1, -3, -1], [-4, -3, -1]], "nearest_image_Å": 12.4, "means_over_directions_in_r²SCAN": {"optical_permittivity": 4.36, "static_permittivity": 9.08, "mean_longitudinal_optical_phonon_meV": 70}, "masses_of_one_band_and_valley_in_HSE06": {"electron": {"density_of_states": 0.25, "harmonic_mean": 0.25}, "hole": {"density_of_states": 1.7, "harmonic_mean": 0.7}}}, "notes_on_the_results": {"notes_with_values_in_HSE06_unless_they_name_another_method": ["In r²SCAN the level lies outside the gap, so one of the two charges would give up its carrier to a band."]}, "run_times": ["HSE06 relaxation and search for lower electronic states in our DFT code, 3 runs (141 atoms): 18 to 31 s each on one H100.", "HSE06 in our DFT code: both charges' relaxations, the points of both curves, and the searches for lower electronic states (141 atoms): 181 s on one H100.", "HSE06 relaxation of the perfect supercell, and band edges in the primitive cell, in our DFT code (140 atoms): 13 s on one H200.", "HSE06 electron–phonon couplings with the band edges in our DFT code (141 atoms): 88 s on one H100.", "DD-r²SCAN in our DFT code: both charges' relaxations, the points of both curves, and the searches for lower electronic states (141 atoms): 232 s on one H100.", "DD-r²SCAN relaxation of the perfect supercell, and band edges in the primitive cell, in our DFT code (140 atoms): 17 s on one H200.", "HISS in our DFT code: both charges' relaxations, the points of both curves, and the searches for lower electronic states (141 atoms): 238 s on one H100.", "HISS relaxation of the perfect supercell, and band edges in the primitive cell, in our DFT code (140 atoms): 26 s on one H200.", "r²SCAN in our DFT code: both charges' relaxations, the points of both curves, and the searches for lower electronic states (141 atoms): 827 s on 32 vCPUs (AMD EPYC 9755).", "r²SCAN relaxation of the perfect supercell, and band edges in the primitive cell, in our DFT code (140 atoms): 12 s on 32 vCPUs (AMD EPYC)."]}